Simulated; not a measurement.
{"formula": "MoSi2", "space_group": "I4/mmm", "property": "electric field gradients and quadrupole couplings", "method": {"name": "r²SCAN", "program": "dft", "known_error": "In our tests on 74 crystals, 83 quadrupole couplings of various elements lay typically 10% from the measured ones, and within 25% four times in five, though small ones can be far off."}, "notes": ["The gradients are for atoms at rest. Vzz is the tensor's principal value of largest size. A coupling is the size of eQVzz/h, for the isotope's tabulated quadrupole moment Q (Stone, IAEA, INDC(NDS)-0833, 2021)."], "caution": "Some of these results are doubtful; see the notes after them.", "structure": {"cell": {"a": 3.202, "c": 7.819}, "sites": [["Mo", "2a", 0, 0, 0], ["Si", "4e", 0, 0, 0.3353]], "relaxed_in": "r²SCAN", "starting_structure": "a measured one from the Crystallography Open Database"}, "values": {"sites": {"Mo": {"Vzz_1e21_V_per_m2": -6.74, "asymmetry": 0.0, "Vzz_axis": "along c (towards a neighbouring Si)", "isotope": "95Mo", "quadrupole_coupling_size_MHz": 3.58, "highest_NQR_line_MHz": 1.08}, "Si": {"Vzz_1e21_V_per_m2": -1.21, "asymmetry": 0.0}}}, "ground_state": {"method": "r²SCAN", "program": "dft", "energy_above_hull_meV_per_atom": 0, "magnetic_order": "none"}, "notes_on_the_results": {"notes": ["By Löwdin's projections, Mo's d orbitals hold 5.70 electrons, and dxy + dx²−y² − (dxz + dyz)/2 − dz² is −0.12, with z along the axis of Vzz. These counts move charge from anions to cations, so they compare only between sites with like neighbours, and to about 0.03 electron. A positive imbalance makes Vzz more positive, but uneven p orbitals, which aren't counted, often outweigh it.", "At Si, a coarser mesh of k-points may change the gradient by up to a quarter, or by 0.04 × 10²¹ V/m² where it is small."]}, "run_times": {"this_property": ["r²SCAN single point with electric field gradients (3 atoms, 25,725 k-points): 4 s on 16 vCPUs (AMD EPYC).", "r²SCAN single point with electric field gradients (3 atoms, 9,375 k-points): 8 s on 4 vCPUs (AMD EPYC).", "r²SCAN single point (3 atoms, 5,400 k-points): 7 s on 4 vCPUs (AMD EPYC).", "Together these used 2.1 vCPU-minutes."]}}